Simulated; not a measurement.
{"formula": "SnSe2", "space_group": "Fd-3m", "property": "Seebeck coefficient against doping and temperature", "of": {"carriers": "electrons"}, "method": {"name": "Boltzmann equation at a constant relaxation time, on r²SCAN's bands with spin–orbit coupling and without rVV10", "program": "The DFT code and BoltzTraP2 26.3.1", "known_error": "In our tests on 18 doped crystals with gaps under 1 eV in r²SCAN, it missed 76 measured coefficients by 24 μV/K in the median, and nine in ten by under 100."}, "notes": ["BoltzTraP2 interpolated the bands from 184 k-points that symmetry leaves distinct, and misses further points near the edges by about 3 meV.", "The undoped values hang on the gap, and the coefficient above all on the assumption that electrons and holes have the same relaxation time. At 300 K they hold only for a perfect crystal, since a real one's defects can outnumber so few carriers. At 300 K the coefficient can be tens of μV/K off, since the sums count no state over 18 kT from the Fermi level.", "Each mass is that of one parabolic band with as many electrons and the same conductivity or Seebeck coefficient. Those are of the electrons alone, and count the undoped crystal's own among them.", "While one sign of carrier conducts, the coefficient depends on how the relaxation time changes with energy, and not on its length. The second set of values has scattering in proportion to the density of states, which in doped crystals missed measurements by more, nearly always falling short, and sometimes had the wrong sign.", "The highest power factor is sought among the dopings of 10¹⁷ to 10²¹ per cm³ that give the coefficient the carriers' own sign, and leave the Fermi level within 0.5 eV of the gap.", "Doping only moves the Fermi level in the static crystal's bands, which is crude at 10²¹ per cm³. Phonon drag and polarons are left out, and whether the crystal can be so doped or so heated isn't calculated."], "caution": "Some of these results are doubtful; see the notes after them.", "structure": {"origin_choice": 2, "cell": {"a": 10.843}, "sites": [["Sn", "16c", 0, 0, 0], ["Se", "32e", 0.2501, 0.2501, 0.2501]], "relaxed_in": "r²SCAN+rVV10", "starting_structure": "a guess, made by putting other elements into another crystal's structure, and relaxing or resizing it with learned potentials"}, "values": {"net_doping_per_cm3": [1e+18, 1e+19, 1e+20, 1e+21], "seebeck_coefficient_microvolt_per_K": {"300 K": [-457, -266, -102, -24], "600 K": [-374, -351, -170, -48], "900 K": [-183, -261, -214, -70]}, "seebeck_coefficient_with_scattering_by_density_of_states_microvolt_per_K": {"300 K": [-369, -194, -71, -10], "600 K": [-448, -295, -126, -21], "900 K": [-332, -305, -167, -33]}, "conductivity_over_relaxation_time_1e18_per_ohm_m_s": {"300 K": [0.076, 0.76, 7.6, 65], "600 K": [0.12, 0.76, 7.4, 64], "900 K": [0.99, 1.3, 7.3, 62]}, "undoped_seebeck_coefficient_microvolt_per_K": {"300 K": -289, "600 K": -206, "900 K": -169}, "undoped_seebeck_coefficient_with_scattering_by_density_of_states_microvolt_per_K": {"300 K": -920, "600 K": -482, "900 K": -335}, "undoped_conductivity_over_relaxation_time_1e18_per_ohm_m_s": {"300 K": 0.00012, "600 K": 0.087, "900 K": 0.96}, "undoped_carriers_of_each_sign_per_cm3": {"300 K": 1000000000000000.0, "600 K": 8.6e+17, "900 K": 1e+19}, "fermi_level_above_the_conduction_band_bottom_eV": {"300 K": [-0.06, 0.01, 0.11, 0.44], "600 K": [-0.17, -0.06, 0.09, 0.43], "900 K": [-0.15, -0.12, 0.05, 0.42]}, "conductivity_mass_in_electron_masses": {"300 K": [0.37, 0.37, 0.37, 0.44], "600 K": [0.38, 0.38, 0.38, 0.44], "900 K": [0.39, 0.39, 0.39, 0.45]}, "seebeck_mass_in_electron_masses": {"300 K": [0.75, 0.77, 0.8, 0.79], "600 K": [0.79, 0.79, 0.79, 0.8], "900 K": [0.79, 0.79, 0.8, 0.81]}, "highest_power_factor_over_relaxation_time_1e10_W_per_m_K2_s": {"300 K": 8.2, "600 K": 22, "900 K": 39}, "doping_at_that_power_factor_per_cm3": {"300 K": 6e+19, "600 K": 2e+20, "900 K": 3e+20}, "seebeck_coefficient_at_that_power_factor_microvolt_per_K": {"300 K": -130, "600 K": -138, "900 K": -138}, "gap_of_these_bands_eV": 0.57}, "ground_state": {"method": "r²SCAN+rVV10", "program": "dft", "energy_above_hull_meV_per_atom": 6, "magnetic_order": "none"}, "notes_on_the_results": {"notes": ["The undoped crystal's own electrons and holes change the coefficient by 10 μV/K or more up to 10¹⁸ per cm³ at 600 K and up to 10¹⁹ at 900 K, and the second set's often at heavier doping and lower temperature too. Those values hang on the gap, and on giving electrons and holes the same relaxation time. r²SCAN usually makes a gap too narrow. HSE06 gives these bands a gap of 0.92 eV.", "The bands have a gap of 0.57 eV, against a gap of 0.57 eV without spin–orbit coupling.", "Within 0.3 eV of their bottom, the conduction bands have minima at Γ (one valley) and at Γ (one valley, shared by 2 bands, 0.02 eV higher).", "The remaining notes are on the crystal's structure and ground state.", "The crystal lies 6 meV per atom above another structure of this formula, a measured one (COD 1548807) in space group P-3m1.", "At its size, the gap in r²SCAN+rVV10 is typically 20 to 40% too narrow, by our tests, and can be under half the real one."]}, "run_times": {"this_property": ["r²SCAN single point, 2 runs (12 atoms): 7 s (3×3×3 k-mesh) and 8 s (5×5×5 k-mesh) on 4 vCPUs (AMD EPYC).", "r²SCAN single point with band energies, 2 runs (12 atoms, 4×4×4 k-mesh): 14 s (bands at 9 k-points) and 21 s (bands at 33 k-points) on 4 vCPUs (AMD EPYC).", "r²SCAN+SOC single point with band energies, 3 runs (12 atoms, 4×4×4 k-mesh): from 17 s (bands at 10 k-points) to 2.2 min (bands at 137 k-points) on 16 vCPUs (Intel Xeon), summing to 3.1 min.", "BoltzTraP2, band interpolation and Boltzmann transport (12 atoms, 15 bands, 184 irreducible k-points): 6 s on 4 vCPUs (AMD EPYC).", "BoltzTraP2, band interpolation and search for valleys (12 atoms, 15 bands, 184 irreducible k-points): 4 s on 4 vCPUs (AMD EPYC).", "Together these used 54 vCPU-minutes."]}}